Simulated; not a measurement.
{"formula": "Li2O", "space_group": "Pnma", "property": "point defect", "of": {"defect": "interstitial Li"}, "method": {"name": "r²SCAN supercell at one k-point, searched from several starting structures in PBEsol, corrected for its size, and set against HSE06's band edges", "program": "VASP 6.6.1, with our DFT code for the band edges and the permittivity, and pydefect 0.10.1 for the correction", "known_error": "This sort of defect wasn't checked systematically, but donors' levels deeper than 0.1 eV were 0.4 eV from measured ones on average, and anion vacancies' 0.6 eV; formation energies were 0.5 eV off for Schottky and Frenkel pairs, nearly all in halides, and a like calculation of neutral oxygen vacancies was 0.8 eV off."}, "notes": ["Charges from +1 to −3 were calculated, in a supercell of 96 atoms whose images lie 9.9 Å apart. There, at one mean-value k-point, away from Γ, VASP relaxed 14 defect structures with PBEsol, and then, with r²SCAN, the best at each charge that the defect held. A relaxation stops, often at its first step in the second functional, once it is predicted to gain under 4 meV more in the first or 8 meV in the second, and that gain is counted. One that runs out of steps may have up to 50 meV left. The size correction (after Kumagai and Oba) uses a static permittivity of 11.6 to 14.8 by axis.", "Only its likeliest places were calculated, so a lower one may have been missed. Only the nearest neighbours are listed, so longer bonds may be left out.", "The remaining notes are on the crystal's structure and ground state.", "The gap in r²SCAN is typically 20 to 30% too narrow, by our tests."], "caution": "Some of these results are doubtful; see the notes after them.", "values": {"stable_charges": null, "transition_levels": null, "formation_energy_with_fermi_level_at_valence_band_top_eV": null, "formation_energy_with_fermi_level_in_mid_gap_eV": null}, "structure": {"cell": {"a": 5.054, "b": 3.089, "c": 5.813}, "sites": [["Li", "4c", 0.011, 0.25, 0.159], ["Li", "4c", 0.141, 0.25, 0.5799], ["O", "4c", 0.2541, 0.25, 0.9005]], "relaxed_in": "r²SCAN", "starting_structure": "a calculated one from the Materials Cloud three-dimensional crystals database, as copied in the data set Massive Atomic Diversity"}, "ground_state": {"method": "r²SCAN", "program": "our DFT code", "energy_above_hull_meV_per_atom": 89, "magnetic_order": "none"}, "notes_on_the_results": {"notes": ["The band edges are HSE06's, by our DFT code, 7.5 eV apart. Aligned by the mean electrostatic potential, HSE06's valence-band top lies 0.83 eV below r²SCAN's, and its conduction-band bottom 0.07 eV above r²SCAN's, whose gap is 6.59 eV with the supercell's settings. Unless it is said below, a deep level stays put while those edges move, so its depth changes by that edge's shift.", "The defect's levels aren't settled, since at a charge of −3 the whole cell rearranged. Started from the same rearrangement, the perfect supercell gains nothing that matters in PBEsol, so the rearrangement is the defect's own, and reaches too far for this cell.", "The study goes on without counting those runs of the defect, so none of the numbers below is settled. As the Fermi level rises through the gap, the defect's charge goes from +1 to −2. (+1/−2) lies 6.40 eV above the valence-band top and 1.09 eV below the conduction-band bottom. It takes more than one electron at once (negative U), and there the charge 0 lies 0.15 eV higher and −1 lies 0.16 eV higher. A missing state could only deepen the donor level.", "At a charge of +1, it has 4 Li at 1.75 to 2.07 Å and 4 O at 1.78 to 1.97 Å. At a charge of −2, with one unpaired electron and 56% of the atoms' spin on five Li and two O, it has 2 O at 1.77 to 1.91 Å and 1 Li at 1.96 Å, and 2 O atoms have moved 1.1 to 1.2 Å off their sites.", "Formation energy, not settled: 1.71 eV with the Fermi level in mid-gap (−2.03 eV at the valence-band top and 2.18 eV at the conduction-band bottom), under the conditions of growth that favour the defect most, with a chemical potential, counted from the element at 0 K, of 0.00 eV for Li, in equilibrium with elemental Li. Under the conditions that favour it least, it costs 2.29 eV more. Where the energy is below zero, the defect would form until it had moved the Fermi level.", "At a charge of −2 the defect can capture a hole from the valence-band top, which frees 6.23 eV. Its luminescence isn't settled, since its levels aren't, so these numbers are only for information. The atoms then move, by 5.5 amu^½ Å in mass-weighted distance, and give 1.50 eV to phonons, so the emission peaks at 4.73 eV. Of that relaxation, 0.53 eV is the correction for the cell's size, mostly for the ions' polarisation beyond it. The motion and its forces are only those within the cell. By the forces that set off that motion, the phonons' mean energy is 51 meV, and so the Huang–Rhys factor is 29. That makes the band 0.65 eV wide at half its height in the cold, and 0.75 eV at 300 K. The two states' parabolas cross 3.7 eV up, which is the classical barrier to capture without light. Any error in HSE06's gap passes into these energies. This capture is at the level (−1/−2), 6.23 eV above the valence-band top and 1.25 eV below the conduction-band bottom. That isn't among the levels above, since the state at a charge of −1 misses being stable by 0.16 eV where it comes nearest. In that state, it has 2 O at 1.72 to 1.89 Å and 2 Li at 1.93 to 2.08 Å, and one O atom has moved 1.2 Å off its site.", "At a charge of −3 at least one starting structure didn't settle, or rearranged the whole cell, and is left out. At a charge of −2 the defect has more electrons than its kind usually holds. The extra electrons may be trapped on the host's atoms beside it, and no run shows whether they would be lower if trapped far away.", "These further numbers aren't settled. Another state at a charge of −3 isn't counted, since the whole cell rearranged. If it is counted, then by r²SCAN's own states, at +1, 0, −1, −2 and −3, (+1/−3) lies 1.25 eV below the conduction-band bottom.", "The remaining notes are on the crystal's structure and ground state.", "The crystal lies 89 meV per atom above another structure of this formula, a measured one (COD 4121514) in space group Fm-3m."]}, "run_times": {"this_property": ["Our DFT code, r²SCAN single point (12 atoms, 108 k-points): 5 s on 4 vCPUs (AMD EPYC).", "Our DFT code, HSE06 single point (12 atoms, 72 k-points): 8 s on 16 vCPUs (AMD EPYC).", "Our DFT code, r²SCAN single point with band energies (12 atoms, 250 k-points, bands at 4 k-points): 6 s on 4 vCPUs (AMD EPYC).", "Our DFT code, r²SCAN DFPT Γ-point phonons, permittivity and Born charges with their ground state (12 atoms, 108 k-points, further k-points of its own for the field's response): 8 s on 16 vCPUs (AMD EPYC).", "pydefect, finite-size charge corrections, 20 runs: 2 to 3 s each on 4 vCPUs, summing to 44 s.", "Its runs, timed or not, include those on the perfect crystal, and any on an element, but not those behind its hull of competing phases."]}}